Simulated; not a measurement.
{"material": "amorphous Lu₀.₉Zr₀.₁O₁.₅₅ on GaN", "family": "amorphous insulators on GaN and silicon carbide", "design": {"channel": "GaN", "host": "Lu", "guest": "Zr", "share": 0.1, "nitrogen": 0}, "what": "one periodic stack of amorphous Lu₀.₉Zr₀.₁O₁.₅₅ and GaN(0001), with two interfaces", "formula": "Ga120Lu36Zr4H18N120O71", "method": "Quenched from the melt with the learned potential PET-MAD, and partly relaxed in r²SCAN with the channel's inner planes held. The barriers use this stack's line-up, HSE06 edges for the channel, and dielectric-dependent PBE0 edges for the vibrating glass. The channel is two mirrored halves, whose backs are capped with hydrogen and face each other across a gap.", "check_against_measurements": {"summary": "Barriers for holes were compared with 18 photoemission values from three groups, mostly of simple oxides on GaN. A change of insulator within one group's values was 0.63 eV off, against 1.03 eV for predicting no change, but among the metal oxides alone it was hardly better than predicting no change. Barriers for electrons failed the same check (1.6 eV off, no better than no change), and oxynitrides, the interface's own dipole and the other properties are unchecked.", "properties": {"barrier for holes": {"bar": "missed, with an error in a change of 0.63 eV, where 0.5 was allowed and predicting no change gives 1.03", "least_change_taken_as_resolved": "0.65 eV"}}, "failed": {"barrier for electrons": "an error in a change of 1.63 eV, against a bar of 0.50 and 1.60 for predicting no change"}}, "known_limit": "Against 12 measured cases on GaN and SiC, ten of this method's conduction edges were within about 0.8 eV, as often high as low. MgO's was about 3 eV too low, and that of an oxide of Al and Ti 1.5 eV too high. So a change in the barrier for electrons between insulators was no better than predicting none.", "caveats": ["By our own rule, a cell is partly crystallised if its cations' strongest Bragg peak is over half a perfect crystal's. Glassy ones have 0.15 to 0.4 of it, and some lie between.", "The hybrid's gaps of these glasses can miss those of real films by about 2 eV either way. Silica's is 9.9 eV against a measured 8.9 (Afanas'ev and Stesmans, 2000), and MgO's barriers on GaN are 2.3 eV for holes and 0.1 for electrons, against a measured 1.2 and 2.8 (Supardan and colleagues, 2019)."], "quench_ps": 13.8, "partly_crystallised": false, "strongest_bragg_peak_of_the_cations": 0.465, "barriers_ev": {"electrons": 1.304, "holes": 1.331}, "r2scan_gap_at_one_k_point_ev": 2.141, "largest_force_left_ev_angstrom": 0.089, "structure_from_learned_potential": {"lattice_angstrom": [[9.567, 5.524, 0.0], [-9.567, 5.524, 0.0], [0.0, 0.0, 45.068]], "sites_fractional": [["Ga", 0.9992, 0.4968, 0.6217], ["Ga", 0.1643, 0.83, 0.6221], ["Ga", 0.0024, 0.9995, 0.6217], ["Ga", 0.1687, 0.3306, 0.6225], ["Ga", 0.3293, 0.6641, 0.6202], ["Ga", 0.3334, 0.1643, 0.6225], ["Ga", 0.4998, 0.4981, 0.6215], ["Ga", 0.6687, 0.8325, 0.6211], ["Ga", 0.4993, 0.9955, 0.622], ["Ga", 0.6663, 0.3308, 0.6221], ["Ga", 0.833, 0.6629, 0.6211], ["Ga", 0.8349, 0.1646, 0.6224], ["N", 0.1629, 0.6637, 0.6074], ["N", 0.3328, 0.9976, 0.6085], ["N", 0.1687, 0.1648, 0.6078], ["N", 0.3327, 0.4978, 0.6078], ["N", 0.5003, 0.8306, 0.6079], ["N", 0.4999, 0.3308, 0.6085], ["N", 0.6667, 0.6643, 0.6076], ["N", 0.8349, 0.9992, 0.6081], ["N", 0.6667, 0.1643, 0.6085], ["N", 0.8325, 0.4958, 0.608], ["N", 0.9994, 0.8313, 0.6079], ["N", 0.0015, 0.3317, 0.6083], ["Ga", 0.1658, 0.6664, 0.5644], ["Ga", 0.3333, 0.9998, 0.565], ["Ga", 0.1671, 0.1666, 0.5647], ["Ga", 0.3331, 0.4993, 0.5646], ["Ga", 0.5002, 0.8333, 0.5645], ["Ga", 0.5, 0.3328, 0.5649], ["Ga", 0.6666, 0.6663, 0.5645], ["Ga", 0.8338, 0.0002, 0.5647], ["Ga", 0.6668, 0.1665, 0.565], ["Ga", 0.8333, 0.4993, 0.5647], ["Ga", 0.0002, 0.8332, 0.5647], ["Ga", 0.0004, 0.3331, 0.565], ["N", 0.0, 0.5, 0.5507], ["N", 0.1667, 0.8333, 0.5507], ["N", 0.0, 0.0, 0.5507], ["N", 0.1667, 0.3333, 0.5507], ["N", 0.3333, 0.6667, 0.5507], ["N", 0.3333, 0.1667, 0.5507], ["N", 0.5, 0.5, 0.5507], ["N", 0.6667, 0.8333, 0.5507], ["N", 0.5, 0.0, 0.5507], ["N", 0.6667, 0.3333, 0.5507], ["N", 0.8333, 0.6667, 0.5507], ["N", 0.8333, 0.1667, 0.5507], ["Ga", 0.0, 0.5, 0.5073], ["Ga", 0.1667, 0.8333, 0.5073], ["Ga", 0.0, 0.0, 0.5073], ["Ga", 0.1667, 0.3333, 0.5073], ["Ga", 0.3333, 0.6667, 0.5073], ["Ga", 0.3333, 0.1667, 0.5073], ["Ga", 0.5, 0.5, 0.5073], ["Ga", 0.6667, 0.8333, 0.5073], ["Ga", 0.5, 0.0, 0.5073], ["Ga", 0.6667, 0.3333, 0.5073], ["Ga", 0.8333, 0.6667, 0.5073], ["Ga", 0.8333, 0.1667, 0.5073], ["N", 0.1667, 0.6667, 0.4931], ["N", 0.3333, 1.0, 0.4931], ["N", 0.1667, 0.1667, 0.4931], ["N", 0.3333, 0.5, 0.4931], ["N", 0.5, 0.8333, 0.4931], ["N", 0.5, 0.3333, 0.4931], ["N", 0.6667, 0.6667, 0.4931], ["N", 0.8333, 1.0, 0.4931], ["N", 0.6667, 0.1667, 0.4931], ["N", 0.8333, 0.5, 0.4931], ["N", 0.0, 0.8333, 0.4931], ["N", 1.0, 0.3333, 0.4931], ["Ga", 0.1667, 0.6667, 0.4497], ["Ga", 0.3333, 1.0, 0.4497], ["Ga", 0.1667, 0.1667, 0.4497], ["Ga", 0.3333, 0.5, 0.4497], ["Ga", 0.5, 0.8333, 0.4497], ["Ga", 0.5, 0.3333, 0.4497], ["Ga", 0.6667, 0.6667, 0.4497], ["Ga", 0.8333, 1.0, 0.4497], ["Ga", 0.6667, 0.1667, 0.4497], ["Ga", 0.8333, 0.5, 0.4497], ["Ga", 0.0, 0.8333, 0.4497], ["Ga", 1.0, 0.3333, 0.4497], ["N", 0.0, 0.5, 0.4355], ["N", 0.1667, 0.8333, 0.4355], ["N", 0.0, 0.0, 0.4355], ["N", 0.1667, 0.3333, 0.4355], ["N", 0.3333, 0.6667, 0.4355], ["N", 0.3333, 0.1667, 0.4355], ["N", 0.5, 0.5, 0.4355], ["N", 0.6667, 0.8333, 0.4355], ["N", 0.5, 0.0, 0.4355], ["N", 0.6667, 0.3333, 0.4355], ["N", 0.8333, 0.6667, 0.4355], ["N", 0.8333, 0.1667, 0.4355], ["Ga", 0.0, 0.5, 0.3921], ["Ga", 0.1667, 0.8333, 0.3921], ["Ga", 0.0, 0.0, 0.3921], ["Ga", 0.1667, 0.3333, 0.3921], ["Ga", 0.3333, 0.6667, 0.3921], ["Ga", 0.3333, 0.1667, 0.3921], ["Ga", 0.5, 0.5, 0.3921], ["Ga", 0.6667, 0.8333, 0.3921], ["Ga", 0.5, 0.0, 0.3921], ["Ga", 0.6667, 0.3333, 0.3921], ["Ga", 0.8333, 0.6667, 0.3921], ["Ga", 0.8333, 0.1667, 0.3921], ["N", 0.1667, 0.6667, 0.3779], ["N", 0.3333, 1.0, 0.3779], ["N", 0.1667, 0.1667, 0.3779], ["N", 0.3333, 0.5, 0.3779], ["N", 0.5, 0.8333, 0.3779], ["N", 0.5, 0.3333, 0.3779], ["N", 0.6667, 0.6667, 0.3779], ["N", 0.8333, 1.0, 0.3779], ["N", 0.6667, 0.1667, 0.3779], ["N", 0.8333, 0.5, 0.3779], ["N", 0.0, 0.8333, 0.3779], ["N", 1.0, 0.3333, 0.3779], ["H", 0.3333, 1.0, 0.3552], ["H", 0.1667, 0.1667, 0.3552], ["H", 0.3333, 0.5, 0.3552], ["H", 0.5, 0.8333, 0.3552], ["H", 0.6667, 0.6667, 0.3552], ["H", 0.6667, 0.1667, 0.3552], ["H", 0.8333, 0.5, 0.3552], ["H", 0.0, 0.8333, 0.3552], ["H", 1.0, 0.3333, 0.3552], ["Ga", 0.9979, 0.4992, 0.0005], ["Ga", 0.1664, 0.838, 0.9992], ["Ga", 0.9988, 0.9995, 0.9995], ["Ga", 0.1609, 0.3317, 0.0008], ["Ga", 0.3285, 0.675, 0.0003], ["Ga", 0.3347, 0.1726, 0.9978], ["Ga", 0.4917, 0.5066, 0.001], ["Ga", 0.6641, 0.8339, 0.0013], ["Ga", 0.4967, 0.0017, 0.0002], ["Ga", 0.6645, 0.3363, 0.001], ["Ga", 0.8334, 0.6663, 0.0017], ["Ga", 0.828, 0.1649, 0.9999], ["N", 0.1601, 0.6696, 0.0147], ["N", 0.3324, 0.0053, 0.0135], ["N", 0.1657, 0.1664, 0.0134], ["N", 0.3244, 0.5028, 0.0148], ["N", 0.4994, 0.8362, 0.0148], ["N", 0.4973, 0.3389, 0.0137], ["N", 0.6649, 0.6676, 0.0142], ["N", 0.8328, 0.0012, 0.014], ["N", 0.6643, 0.1685, 0.0142], ["N", 0.8317, 0.5001, 0.015], ["N", 0.9989, 0.8357, 0.0146], ["N", 0.994, 0.3306, 0.0144], ["Ga", 0.1658, 0.6672, 0.0576], ["Ga", 0.3332, 0.0009, 0.0571], ["Ga", 0.1671, 0.1665, 0.0571], ["Ga", 0.332, 0.5004, 0.0578], ["Ga", 0.4997, 0.8335, 0.0578], ["Ga", 0.4992, 0.3336, 0.0573], ["Ga", 0.6665, 0.6666, 0.0578], ["Ga", 0.8339, 0.0005, 0.0575], ["Ga", 0.6666, 0.1669, 0.0576], ["Ga", 0.8334, 0.4999, 0.058], ["Ga", 0.0005, 0.834, 0.0577], ["Ga", 0.9992, 0.333, 0.0577], ["N", 0.0, 0.5, 0.0718], ["N", 0.1667, 0.8333, 0.0718], ["N", 0.0, 0.0, 0.0718], ["N", 0.1667, 0.3333, 0.0718], ["N", 0.3333, 0.6667, 0.0718], ["N", 0.3333, 0.1667, 0.0718], ["N", 0.5, 0.5, 0.0718], ["N", 0.6667, 0.8333, 0.0718], ["N", 0.5, 0.0, 0.0718], ["N", 0.6667, 0.3333, 0.0718], ["N", 0.8333, 0.6667, 0.0718], ["N", 0.8333, 0.1667, 0.0718], ["Ga", 0.0, 0.5, 0.1153], ["Ga", 0.1667, 0.8333, 0.1153], ["Ga", 0.0, 0.0, 0.1153], ["Ga", 0.1667, 0.3333, 0.1153], ["Ga", 0.3333, 0.6667, 0.1153], ["Ga", 0.3333, 0.1667, 0.1153], ["Ga", 0.5, 0.5, 0.1153], ["Ga", 0.6667, 0.8333, 0.1153], ["Ga", 0.5, 0.0, 0.1153], ["Ga", 0.6667, 0.3333, 0.1153], ["Ga", 0.8333, 0.6667, 0.1153], ["Ga", 0.8333, 0.1667, 0.1153], ["N", 0.1667, 0.6667, 0.1295], ["N", 0.3333, 1.0, 0.1295], ["N", 0.1667, 0.1667, 0.1295], ["N", 0.3333, 0.5, 0.1295], ["N", 0.5, 0.8333, 0.1295], ["N", 0.5, 0.3333, 0.1295], ["N", 0.6667, 0.6667, 0.1295], ["N", 0.8333, 1.0, 0.1295], ["N", 0.6667, 0.1667, 0.1295], ["N", 0.8333, 0.5, 0.1295], ["N", 0.0, 0.8333, 0.1295], ["N", 1.0, 0.3333, 0.1295], ["Ga", 0.1667, 0.6667, 0.1729], ["Ga", 0.3333, 1.0, 0.1729], ["Ga", 0.1667, 0.1667, 0.1729], ["Ga", 0.3333, 0.5, 0.1729], ["Ga", 0.5, 0.8333, 0.1729], ["Ga", 0.5, 0.3333, 0.1729], ["Ga", 0.6667, 0.6667, 0.1729], ["Ga", 0.8333, 1.0, 0.1729], ["Ga", 0.6667, 0.1667, 0.1729], ["Ga", 0.8333, 0.5, 0.1729], ["Ga", 0.0, 0.8333, 0.1729], ["Ga", 1.0, 0.3333, 0.1729], ["N", 0.0, 0.5, 0.1871], ["N", 0.1667, 0.8333, 0.1871], ["N", 0.0, 0.0, 0.1871], ["N", 0.1667, 0.3333, 0.1871], ["N", 0.3333, 0.6667, 0.1871], ["N", 0.3333, 0.1667, 0.1871], ["N", 0.5, 0.5, 0.1871], ["N", 0.6667, 0.8333, 0.1871], ["N", 0.5, 0.0, 0.1871], ["N", 0.6667, 0.3333, 0.1871], ["N", 0.8333, 0.6667, 0.1871], ["N", 0.8333, 0.1667, 0.1871], ["Ga", 0.0, 0.5, 0.2305], ["Ga", 0.1667, 0.8333, 0.2305], ["Ga", 0.0, 0.0, 0.2305], ["Ga", 0.1667, 0.3333, 0.2305], ["Ga", 0.3333, 0.6667, 0.2305], ["Ga", 0.3333, 0.1667, 0.2305], ["Ga", 0.5, 0.5, 0.2305], ["Ga", 0.6667, 0.8333, 0.2305], ["Ga", 0.5, 0.0, 0.2305], ["Ga", 0.6667, 0.3333, 0.2305], ["Ga", 0.8333, 0.6667, 0.2305], ["Ga", 0.8333, 0.1667, 0.2305], ["N", 0.1667, 0.6667, 0.2447], ["N", 0.3333, 1.0, 0.2447], ["N", 0.1667, 0.1667, 0.2447], ["N", 0.3333, 0.5, 0.2447], ["N", 0.5, 0.8333, 0.2447], ["N", 0.5, 0.3333, 0.2447], ["N", 0.6667, 0.6667, 0.2447], ["N", 0.8333, 1.0, 0.2447], ["N", 0.6667, 0.1667, 0.2447], ["N", 0.8333, 0.5, 0.2447], ["N", 0.0, 0.8333, 0.2447], ["N", 1.0, 0.3333, 0.2447], ["H", 0.3333, 1.0, 0.2673], ["H", 0.1667, 0.1667, 0.2673], ["H", 0.3333, 0.5, 0.2673], ["H", 0.5, 0.8333, 0.2673], ["H", 0.6667, 0.6667, 0.2673], ["H", 0.6667, 0.1667, 0.2673], ["H", 0.8333, 0.5, 0.2673], ["H", 0.0, 0.8333, 0.2673], ["H", 1.0, 0.3333, 0.2673], ["Lu", 0.4703, 0.4781, 0.8082], ["O", 0.8344, 0.6566, 0.662], ["O", 0.6729, 0.4926, 0.7189], ["O", 0.1922, 0.1795, 0.7757], ["O", 0.6656, 0.1351, 0.9061], ["Lu", 0.3729, 0.1695, 0.7511], ["Lu", 0.7914, 0.1301, 0.8689], ["O", 0.8504, 0.6764, 0.9605], ["O", 0.2918, 0.8165, 0.7213], ["O", 0.2998, 0.9885, 0.7808], ["O", 0.3382, 0.487, 0.8965], ["O", 0.6449, 0.6607, 0.7825], ["Lu", 0.9938, 0.1637, 0.9325], ["O", 0.1823, 0.6998, 0.78], ["O", 0.0098, 0.2831, 0.7773], ["Zr", 0.8186, 0.8045, 0.9352], ["Lu", 0.0087, 0.3256, 0.6888], ["O", 0.3104, 0.5058, 0.7783], ["O", 0.1251, 0.1355, 0.8992], ["O", 0.7571, 0.777, 0.8581], ["O", 0.6691, 0.6413, 0.9111], ["O", 0.1938, 0.0018, 0.722], ["Zr", 0.6238, 0.9677, 0.9344], ["Zr", 0.1809, 0.3337, 0.7509], ["O", 0.2891, 0.3107, 0.8336], ["Lu", 0.3332, 0.9851, 0.6883], ["O", 0.6496, 0.157, 0.7836], ["O", 0.5119, 0.7391, 0.7241], ["O", 0.0902, 0.9721, 0.831], ["O", 0.4765, 0.3047, 0.7875], ["O", 0.5024, 0.9968, 0.663], ["Lu", 0.9673, 0.9538, 0.8717], ["Lu", 0.8348, 0.2969, 0.7621], ["Lu", 0.4875, 0.6673, 0.6818], ["O", 0.8128, 0.8003, 0.7291], ["Lu", 0.2749, 0.6207, 0.8161], ["O", 0.5077, 0.0022, 0.9597], ["Lu", 0.523, 0.3876, 0.9382], ["O", 0.4971, 0.8213, 0.9022], ["O", 0.1825, 0.5003, 0.7208], ["Lu", 0.0832, 0.7782, 0.8178], ["O", 0.329, 0.3073, 0.7223], ["Lu", 0.5269, 0.6641, 0.8832], ["O", 0.3475, 0.1954, 0.9561], ["O", 0.496, 0.4987, 0.6626], ["Lu", 0.2959, 0.1387, 0.8167], ["O", 0.9716, 0.3015, 0.8985], ["O", 0.9659, 0.1308, 0.848], ["Lu", 0.4867, 0.982, 0.8073], ["Lu", 0.5317, 0.1823, 0.8798], ["Lu", 0.6622, 0.8191, 0.8218], ["O", 0.8352, 0.1716, 0.6632], ["Lu", 0.0279, 0.6667, 0.9347], ["O", 0.0387, 0.2004, 0.72], ["Lu", 0.1998, 0.0231, 0.9304], ["O", 0.8594, 0.5042, 0.9058], ["O", 0.7654, 0.302, 0.8538], ["O", 0.9983, 0.6647, 0.7209], ["O", 0.4728, 0.1398, 0.8348], ["Lu", 0.2889, 0.5169, 0.9407], ["O", 0.16, 0.3091, 0.6629], ["Lu", 0.1643, 0.6582, 0.6894], ["Lu", 0.7523, 0.5696, 0.8737], ["Lu", 0.0028, 0.1133, 0.8026], ["O", 0.8193, 0.9802, 0.9063], ["Lu", 0.844, 0.8253, 0.6843], ["O", 0.1451, 0.3249, 0.9597], ["Zr", 0.139, 0.8269, 0.7496], ["O", 0.4652, 0.5168, 0.9604], ["O", 0.0058, 0.9943, 0.6628], ["O", 0.1717, 0.8225, 0.6628], ["Lu", 0.3348, 0.682, 0.7506], ["O", 0.9444, 0.63, 0.8472], ["O", 0.9948, 0.9938, 0.9573], ["O", 0.6274, 0.4816, 0.8353], ["O", 0.8142, 0.1502, 0.9574], ["O", 0.1331, 0.4656, 0.8437], ["O", 0.1633, 0.8539, 0.9585], ["O", 0.6652, 0.3465, 0.9599], ["Lu", 0.6655, 0.1623, 0.6872], ["O", 0.1502, 0.649, 0.8993], ["Lu", 0.6634, 0.3303, 0.814], ["O", 0.3146, 0.6902, 0.9607], ["Lu", 0.8141, 0.3294, 0.934], ["O", 0.4977, 0.1635, 0.714], ["O", 0.983, 0.8289, 0.9077], ["Lu", 0.3211, 0.8253, 0.8838], ["O", 0.491, 0.8098, 0.7851], ["O", 0.9852, 0.4854, 0.9596], ["O", 0.9835, 0.7837, 0.7774], ["O", 0.6229, 0.9728, 0.8416], ["O", 0.3205, 0.6628, 0.6611], ["Lu", 0.5022, 0.3527, 0.6919], ["Lu", 0.6764, 0.8313, 0.7555], ["O", 0.8115, 0.4559, 0.7797], ["Lu", 0.1737, 0.3226, 0.8695], ["O", 0.3346, 0.0139, 0.8959], ["Lu", 0.7901, 0.6183, 0.7578], ["O", 0.6724, 0.8207, 0.6625], ["O", 0.3353, 0.1633, 0.6644], ["O", 0.6661, 0.3322, 0.6644], ["O", 0.9972, 0.4944, 0.6638], ["O", 0.6796, 0.8443, 0.9594], ["O", 0.8073, 0.9636, 0.7898], ["Lu", 0.9872, 0.4857, 0.8711], ["O", 0.2873, 0.8074, 0.8366], ["Lu", 0.1584, 0.1479, 0.6911], ["Lu", 0.8353, 0.5088, 0.6922], ["O", 0.8318, 0.3182, 0.715], ["O", 0.5592, 0.3678, 0.8937], ["O", 0.4613, 0.6408, 0.8369]]}, "structure_after_r2scan": {"lattice_angstrom": [[9.567, 5.524, 0.0], [-9.567, 5.524, 0.0], [0.0, 0.0, 45.068]], "sites_fractional": [["Ga", 0.0014, 0.496, 0.6222], ["Ga", 0.1663, 0.8292, 0.6227], ["Ga", 0.0041, 0.9986, 0.6221], ["Ga", 0.1708, 0.3294, 0.6229], ["Ga", 0.3316, 0.6637, 0.6204], ["Ga", 0.3352, 0.1634, 0.623], ["Ga", 0.5017, 0.4972, 0.6218], ["Ga", 0.6706, 0.8317, 0.6215], ["Ga", 0.5016, 0.9949, 0.6222], ["Ga", 0.6683, 0.3304, 0.6223], ["Ga", 0.8347, 0.6618, 0.6215], ["Ga", 0.8371, 0.1639, 0.6226], ["N", 0.1649, 0.6631, 0.6076], ["N", 0.3348, 0.9969, 0.6086], ["N", 0.1703, 0.1635, 0.608], ["N", 0.3347, 0.497, 0.608], ["N", 0.5025, 0.83, 0.6079], ["N", 0.5016, 0.33, 0.6086], ["N", 0.6685, 0.6636, 0.6077], ["N", 0.8367, 0.9982, 0.6082], ["N", 0.6689, 0.1641, 0.6086], ["N", 0.8347, 0.4952, 0.6082], ["N", 0.0011, 0.8304, 0.6081], ["N", 0.0038, 0.3312, 0.6085], ["Ga", 0.166, 0.6664, 0.5646], ["Ga", 0.3334, 0.9998, 0.5653], ["Ga", 0.1673, 0.1664, 0.565], ["Ga", 0.3332, 0.4991, 0.5649], ["Ga", 0.5006, 0.8333, 0.5647], ["Ga", 0.5, 0.3327, 0.5651], ["Ga", 0.6669, 0.6663, 0.5647], ["Ga", 0.834, 0.0001, 0.5649], ["Ga", 0.6671, 0.1665, 0.5652], ["Ga", 0.8336, 0.4993, 0.5649], ["Ga", 0.0004, 0.8332, 0.565], ["Ga", 0.0008, 0.3332, 0.5652], ["N", 0.0, 0.5, 0.5507], ["N", 0.1667, 0.8333, 0.5507], ["N", 0.0, 0.0, 0.5507], ["N", 0.1667, 0.3333, 0.5507], ["N", 0.3333, 0.6667, 0.5507], ["N", 0.3333, 0.1667, 0.5507], ["N", 0.5, 0.5, 0.5507], ["N", 0.6667, 0.8333, 0.5507], ["N", 0.5, 0.0, 0.5507], ["N", 0.6667, 0.3333, 0.5507], ["N", 0.8333, 0.6667, 0.5507], ["N", 0.8333, 0.1667, 0.5507], ["Ga", 0.0, 0.5, 0.5073], ["Ga", 0.1667, 0.8333, 0.5073], ["Ga", 0.0, 0.0, 0.5073], ["Ga", 0.1667, 0.3333, 0.5073], ["Ga", 0.3333, 0.6667, 0.5073], ["Ga", 0.3333, 0.1667, 0.5073], ["Ga", 0.5, 0.5, 0.5073], ["Ga", 0.6667, 0.8333, 0.5073], ["Ga", 0.5, 0.0, 0.5073], ["Ga", 0.6667, 0.3333, 0.5073], ["Ga", 0.8333, 0.6667, 0.5073], ["Ga", 0.8333, 0.1667, 0.5073], ["N", 0.1667, 0.6667, 0.4931], ["N", 0.3333, 1.0, 0.4931], ["N", 0.1667, 0.1667, 0.4931], ["N", 0.3333, 0.5, 0.4931], ["N", 0.5, 0.8333, 0.4931], ["N", 0.5, 0.3333, 0.4931], ["N", 0.6667, 0.6667, 0.4931], ["N", 0.8333, 1.0, 0.4931], ["N", 0.6667, 0.1667, 0.4931], ["N", 0.8333, 0.5, 0.4931], ["N", 0.0, 0.8333, 0.4931], ["N", 1.0, 0.3333, 0.4931], ["Ga", 0.1667, 0.6667, 0.4497], ["Ga", 0.3333, 1.0, 0.4497], ["Ga", 0.1667, 0.1667, 0.4497], ["Ga", 0.3333, 0.5, 0.4497], ["Ga", 0.5, 0.8333, 0.4497], ["Ga", 0.5, 0.3333, 0.4497], ["Ga", 0.6667, 0.6667, 0.4497], ["Ga", 0.8333, 1.0, 0.4497], ["Ga", 0.6667, 0.1667, 0.4497], ["Ga", 0.8333, 0.5, 0.4497], ["Ga", 0.0, 0.8333, 0.4497], ["Ga", 1.0, 0.3333, 0.4497], ["N", 0.0, 0.5, 0.4355], ["N", 0.1667, 0.8333, 0.4355], ["N", 0.0, 0.0, 0.4355], ["N", 0.1667, 0.3333, 0.4355], ["N", 0.3333, 0.6667, 0.4355], ["N", 0.3333, 0.1667, 0.4355], ["N", 0.5, 0.5, 0.4355], ["N", 0.6667, 0.8333, 0.4355], ["N", 0.5, 0.0, 0.4355], ["N", 0.6667, 0.3333, 0.4355], ["N", 0.8333, 0.6667, 0.4355], ["N", 0.8333, 0.1667, 0.4355], ["Ga", 0.0, 0.5, 0.3921], ["Ga", 0.1667, 0.8333, 0.3921], ["Ga", 0.0, 0.0, 0.3921], ["Ga", 0.1667, 0.3333, 0.3921], ["Ga", 0.3333, 0.6667, 0.3921], ["Ga", 0.3333, 0.1667, 0.3921], ["Ga", 0.5, 0.5, 0.3921], ["Ga", 0.6667, 0.8333, 0.3921], ["Ga", 0.5, 0.0, 0.3921], ["Ga", 0.6667, 0.3333, 0.3921], ["Ga", 0.8333, 0.6667, 0.3921], ["Ga", 0.8333, 0.1667, 0.3921], ["N", 0.1667, 0.6667, 0.3779], ["N", 0.3333, 1.0, 0.3779], ["N", 0.1667, 0.1667, 0.3779], ["N", 0.3333, 0.5, 0.3779], ["N", 0.5, 0.8333, 0.3779], ["N", 0.5, 0.3333, 0.3779], ["N", 0.6667, 0.6667, 0.3779], ["N", 0.8333, 1.0, 0.3779], ["N", 0.6667, 0.1667, 0.3779], ["N", 0.8333, 0.5, 0.3779], ["N", 0.0, 0.8333, 0.3779], ["N", 1.0, 0.3333, 0.3779], ["H", 0.3333, 1.0, 0.3552], ["H", 0.1667, 0.1667, 0.3552], ["H", 0.3333, 0.5, 0.3552], ["H", 0.5, 0.8333, 0.3552], ["H", 0.6667, 0.6667, 0.3552], ["H", 0.6667, 0.1667, 0.3552], ["H", 0.8333, 0.5, 0.3552], ["H", 0.0, 0.8333, 0.3552], ["H", 1.0, 0.3333, 0.3552], ["Ga", 0.9984, 0.4995, 0.0009], ["Ga", 0.1678, 0.8386, 0.9997], ["Ga", 1.0, 0.0003, 0.9996], ["Ga", 0.1627, 0.3342, 0.0005], ["Ga", 0.3307, 0.6751, 0.0008], ["Ga", 0.3356, 0.1742, 0.9978], ["Ga", 0.49, 0.5078, 0.0001], ["Ga", 0.6656, 0.835, 0.0013], ["Ga", 0.4985, 0.0025, 0.0002], ["Ga", 0.664, 0.3383, 0.0006], ["Ga", 0.8346, 0.6677, 0.0019], ["Ga", 0.8295, 0.1662, 0.9999], ["N", 0.1614, 0.6702, 0.0149], ["N", 0.3342, 0.0067, 0.0135], ["N", 0.1668, 0.1681, 0.0134], ["N", 0.3251, 0.5036, 0.0152], ["N", 0.5016, 0.8377, 0.015], ["N", 0.4974, 0.3409, 0.0136], ["N", 0.6649, 0.6677, 0.014], ["N", 0.8341, 0.0023, 0.0142], ["N", 0.6656, 0.171, 0.0141], ["N", 0.832, 0.5008, 0.0151], ["N", 0.0003, 0.8368, 0.0149], ["N", 0.9952, 0.3314, 0.0146], ["Ga", 0.1658, 0.6673, 0.0576], ["Ga", 0.3334, 0.0012, 0.057], ["Ga", 0.1671, 0.1667, 0.057], ["Ga", 0.332, 0.5004, 0.0579], ["Ga", 0.5001, 0.8338, 0.0579], ["Ga", 0.4992, 0.3341, 0.0571], ["Ga", 0.6662, 0.6664, 0.0576], ["Ga", 0.834, 0.0007, 0.0575], ["Ga", 0.6668, 0.1672, 0.0574], ["Ga", 0.8333, 0.4999, 0.0579], ["Ga", 0.0007, 0.8342, 0.0577], ["Ga", 0.9994, 0.333, 0.0576], ["N", 0.0, 0.5, 0.0718], ["N", 0.1667, 0.8333, 0.0718], ["N", 0.0, 0.0, 0.0718], ["N", 0.1667, 0.3333, 0.0718], ["N", 0.3333, 0.6667, 0.0718], ["N", 0.3333, 0.1667, 0.0718], ["N", 0.5, 0.5, 0.0718], ["N", 0.6667, 0.8333, 0.0718], ["N", 0.5, 0.0, 0.0718], ["N", 0.6667, 0.3333, 0.0718], ["N", 0.8333, 0.6667, 0.0718], ["N", 0.8333, 0.1667, 0.0718], ["Ga", 0.0, 0.5, 0.1153], ["Ga", 0.1667, 0.8333, 0.1153], ["Ga", 0.0, 0.0, 0.1153], ["Ga", 0.1667, 0.3333, 0.1153], ["Ga", 0.3333, 0.6667, 0.1153], ["Ga", 0.3333, 0.1667, 0.1153], ["Ga", 0.5, 0.5, 0.1153], ["Ga", 0.6667, 0.8333, 0.1153], ["Ga", 0.5, 0.0, 0.1153], ["Ga", 0.6667, 0.3333, 0.1153], ["Ga", 0.8333, 0.6667, 0.1153], ["Ga", 0.8333, 0.1667, 0.1153], ["N", 0.1667, 0.6667, 0.1295], ["N", 0.3333, 1.0, 0.1295], ["N", 0.1667, 0.1667, 0.1295], ["N", 0.3333, 0.5, 0.1295], ["N", 0.5, 0.8333, 0.1295], ["N", 0.5, 0.3333, 0.1295], ["N", 0.6667, 0.6667, 0.1295], ["N", 0.8333, 1.0, 0.1295], ["N", 0.6667, 0.1667, 0.1295], ["N", 0.8333, 0.5, 0.1295], ["N", 0.0, 0.8333, 0.1295], ["N", 1.0, 0.3333, 0.1295], ["Ga", 0.1667, 0.6667, 0.1729], ["Ga", 0.3333, 1.0, 0.1729], ["Ga", 0.1667, 0.1667, 0.1729], ["Ga", 0.3333, 0.5, 0.1729], ["Ga", 0.5, 0.8333, 0.1729], ["Ga", 0.5, 0.3333, 0.1729], ["Ga", 0.6667, 0.6667, 0.1729], ["Ga", 0.8333, 1.0, 0.1729], ["Ga", 0.6667, 0.1667, 0.1729], ["Ga", 0.8333, 0.5, 0.1729], ["Ga", 0.0, 0.8333, 0.1729], ["Ga", 1.0, 0.3333, 0.1729], ["N", 0.0, 0.5, 0.1871], ["N", 0.1667, 0.8333, 0.1871], ["N", 0.0, 0.0, 0.1871], ["N", 0.1667, 0.3333, 0.1871], ["N", 0.3333, 0.6667, 0.1871], ["N", 0.3333, 0.1667, 0.1871], ["N", 0.5, 0.5, 0.1871], ["N", 0.6667, 0.8333, 0.1871], ["N", 0.5, 0.0, 0.1871], ["N", 0.6667, 0.3333, 0.1871], ["N", 0.8333, 0.6667, 0.1871], ["N", 0.8333, 0.1667, 0.1871], ["Ga", 0.0, 0.5, 0.2305], ["Ga", 0.1667, 0.8333, 0.2305], ["Ga", 0.0, 0.0, 0.2305], ["Ga", 0.1667, 0.3333, 0.2305], ["Ga", 0.3333, 0.6667, 0.2305], ["Ga", 0.3333, 0.1667, 0.2305], ["Ga", 0.5, 0.5, 0.2305], ["Ga", 0.6667, 0.8333, 0.2305], ["Ga", 0.5, 0.0, 0.2305], ["Ga", 0.6667, 0.3333, 0.2305], ["Ga", 0.8333, 0.6667, 0.2305], ["Ga", 0.8333, 0.1667, 0.2305], ["N", 0.1667, 0.6667, 0.2447], ["N", 0.3333, 1.0, 0.2447], ["N", 0.1667, 0.1667, 0.2447], ["N", 0.3333, 0.5, 0.2447], ["N", 0.5, 0.8333, 0.2447], ["N", 0.5, 0.3333, 0.2447], ["N", 0.6667, 0.6667, 0.2447], ["N", 0.8333, 1.0, 0.2447], ["N", 0.6667, 0.1667, 0.2447], ["N", 0.8333, 0.5, 0.2447], ["N", 0.0, 0.8333, 0.2447], ["N", 1.0, 0.3333, 0.2447], ["H", 0.3333, 1.0, 0.2673], ["H", 0.1667, 0.1667, 0.2673], ["H", 0.3333, 0.5, 0.2673], ["H", 0.5, 0.8333, 0.2673], ["H", 0.6667, 0.6667, 0.2673], ["H", 0.6667, 0.1667, 0.2673], ["H", 0.8333, 0.5, 0.2673], ["H", 0.0, 0.8333, 0.2673], ["H", 1.0, 0.3333, 0.2673], ["Lu", 0.4797, 0.4742, 0.808], ["O", 0.8376, 0.6535, 0.6623], ["O", 0.6778, 0.488, 0.7196], ["O", 0.2012, 0.1788, 0.7762], ["O", 0.6715, 0.1331, 0.906], ["Lu", 0.381, 0.1674, 0.7515], ["Lu", 0.7995, 0.128, 0.8686], ["O", 0.8553, 0.6804, 0.961], ["O", 0.2983, 0.8146, 0.7216], ["O", 0.3081, 0.9859, 0.7811], ["O", 0.3505, 0.4779, 0.8976], ["O", 0.6553, 0.6577, 0.783], ["Lu", 0.9985, 0.1656, 0.9325], ["O", 0.1918, 0.699, 0.7804], ["O", 0.0191, 0.282, 0.7781], ["Zr", 0.8231, 0.8059, 0.935], ["Lu", 0.0146, 0.3232, 0.6892], ["O", 0.3183, 0.5029, 0.7785], ["O", 0.1306, 0.133, 0.8998], ["O", 0.7663, 0.7747, 0.8591], ["O", 0.6734, 0.636, 0.9119], ["O", 0.1997, 0.0004, 0.7225], ["Zr", 0.6283, 0.9656, 0.9343], ["Zr", 0.1891, 0.3321, 0.7513], ["O", 0.3024, 0.3078, 0.8344], ["Lu", 0.3389, 0.9831, 0.6887], ["O", 0.6604, 0.1543, 0.7839], ["O", 0.5202, 0.7394, 0.7244], ["O", 0.1008, 0.969, 0.8318], ["O", 0.4858, 0.3004, 0.788], ["O", 0.5078, 0.9962, 0.6631], ["Lu", 0.9764, 0.9511, 0.8717], ["Lu", 0.8441, 0.2948, 0.7622], ["Lu", 0.491, 0.6646, 0.6821], ["O", 0.8211, 0.7961, 0.7295], ["Lu", 0.2855, 0.6188, 0.8168], ["O", 0.5159, 0.0034, 0.96], ["Lu", 0.5185, 0.3944, 0.9367], ["O", 0.4983, 0.8144, 0.903], ["O", 0.1898, 0.4987, 0.7209], ["Lu", 0.0938, 0.7756, 0.8183], ["O", 0.3356, 0.3054, 0.7228], ["Lu", 0.5321, 0.66, 0.8838], ["O", 0.348, 0.1964, 0.9563], ["O", 0.5013, 0.4966, 0.6629], ["Lu", 0.3046, 0.1345, 0.817], ["O", 0.9807, 0.3012, 0.8988], ["O", 0.9764, 0.1294, 0.8484], ["Lu", 0.4973, 0.9789, 0.807], ["Lu", 0.532, 0.1737, 0.8805], ["Lu", 0.672, 0.8147, 0.8223], ["O", 0.8408, 0.1704, 0.6633], ["Lu", 0.0302, 0.6668, 0.9351], ["O", 0.0436, 0.1975, 0.7205], ["Lu", 0.2041, 0.0223, 0.9307], ["O", 0.8684, 0.5047, 0.9059], ["O", 0.7807, 0.3034, 0.8536], ["O", 0.0034, 0.6608, 0.7215], ["O", 0.4824, 0.1355, 0.8351], ["Lu", 0.2732, 0.5233, 0.9378], ["O", 0.1655, 0.307, 0.6632], ["Lu", 0.1695, 0.6564, 0.6898], ["Lu", 0.7605, 0.5679, 0.8737], ["Lu", 0.0107, 0.1106, 0.8027], ["O", 0.8232, 0.9784, 0.9068], ["Lu", 0.848, 0.8222, 0.6845], ["O", 0.1461, 0.3307, 0.9596], ["Zr", 0.1466, 0.8252, 0.7501], ["O", 0.4556, 0.5171, 0.9601], ["O", 0.0099, 0.9925, 0.6632], ["O", 0.1763, 0.8215, 0.6632], ["Lu", 0.3417, 0.6795, 0.7508], ["O", 0.9607, 0.6345, 0.8494], ["O", 0.9986, 0.9949, 0.9577], ["O", 0.6382, 0.48, 0.8351], ["O", 0.8185, 0.1529, 0.9577], ["O", 0.1481, 0.4676, 0.8454], ["O", 0.1667, 0.8537, 0.9591], ["O", 0.6619, 0.3521, 0.9596], ["Lu", 0.6711, 0.1624, 0.6871], ["O", 0.164, 0.634, 0.9035], ["Lu", 0.6736, 0.3274, 0.8146], ["O", 0.323, 0.6951, 0.9615], ["Lu", 0.8092, 0.3289, 0.9343], ["O", 0.5045, 0.1612, 0.7142], ["O", 0.9903, 0.8284, 0.9084], ["Lu", 0.3221, 0.8164, 0.8849], ["O", 0.4991, 0.8045, 0.7856], ["O", 0.9843, 0.485, 0.9601], ["O", 0.9913, 0.7799, 0.7781], ["O", 0.6329, 0.9694, 0.8416], ["O", 0.3256, 0.6621, 0.6613], ["Lu", 0.5071, 0.3507, 0.6923], ["Lu", 0.6846, 0.8272, 0.7559], ["O", 0.8223, 0.4535, 0.7805], ["Lu", 0.1857, 0.3188, 0.8698], ["O", 0.3378, 0.0061, 0.8972], ["Lu", 0.7998, 0.6146, 0.7582], ["O", 0.6761, 0.8186, 0.6628], ["O", 0.3401, 0.1616, 0.6647], ["O", 0.6705, 0.3312, 0.6644], ["O", 0.0022, 0.4925, 0.6642], ["O", 0.686, 0.8454, 0.9597], ["O", 0.8158, 0.9601, 0.7902], ["Lu", 0.9957, 0.4802, 0.8717], ["O", 0.2954, 0.8032, 0.8376], ["Lu", 0.1636, 0.1449, 0.6917], ["Lu", 0.841, 0.507, 0.6928], ["O", 0.8381, 0.3169, 0.7151], ["O", 0.5702, 0.3628, 0.8939], ["O", 0.471, 0.6366, 0.8373]]}, "definitions": "The barrier for holes is the channel's valence edge less the insulator's, and that for electrons is the insulator's conduction edge less the channel's. By our own rule, the glass's valence edge passes over one filled level for every 20 anions, which in oxides usually puts it 0.2 to 0.7 eV under the highest, and with nitrogen can put it further. Its conduction edge passes over up to as many empty levels that are spread over fewer than ten atoms.", "run_times": ["r²SCAN and HSE06 on the channel's crystal (4 atoms): 11 s on 16 vCPUs (Intel Xeon).", "melt, quench and vibrations of the glass with PET-MAD, 6 runs (102 atoms): 1,187 to 1,775 s each on 4 vCPUs (AMD EPYC, Intel Xeon).", "r²SCAN relaxation of the glass in the DFT code, 6 runs (102 atoms): 189 to 896 s each on 16 vCPUs (AMD EPYC).", "levels of the glass in the DFT code, once with HSE06 and twice with dielectric-dependent PBE0, 6 runs (102 atoms): 499 to 1,055 s each on 16 vCPUs (AMD EPYC, Intel Xeon).", "melt and quench of the insulator on the channel with PET-MAD, 10 runs (279 atoms): 718 to 1,921 s each on 16 vCPUs (AMD EPYC, Intel Xeon).", "r²SCAN relaxation of the stack in the DFT code, 10 runs (369 atoms): 436 to 735 s each on 16 vCPUs (AMD EPYC, Intel Xeon)."]}